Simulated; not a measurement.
{"formula": "CuTiSnS4", "space_group": "Imma", "property": "magnetic moments under pressure", "method": {"name": "r²SCAN, from cells of slightly less and more volume with the shape and atoms relaxed, at 0 K", "program": "dft", "known_error": "In our tests of r²SCAN on three strongly magnetic metals, the net moment's fall with pressure was within 12% of the measured one in two of them, but three times too small in YFe₂, and in 29 crystals whose d ln m/d ln V was 1 or more, another meta-GGA found no magnetic order in half, and typically differed by a factor of two in the rest."}, "notes": ["The values leave out spin–orbit coupling.", "The remaining notes are on the crystal's structure and ground state.", "Without a U, r²SCAN can turn an insulating sulfide or selenide with moments into a metal, as r²SCAN did GaV₄S₈ in our tests, though most such metals had no gap in HSE06 either."], "caution": "Some of these results are doubtful; see the notes after them.", "structure": {"cell": {"a": 7.121, "b": 7.367, "c": 10.431}, "sites": [["Cu", "4e", 0, 0.25, 0.6298], ["Ti", "4c", 0.25, 0.25, 0.25], ["Sn", "4a", 0, 0, 0], ["S", "8h", 0, 0.0141, 0.2491], ["S", "8i", 0.2427, 0.25, 0.4842]], "relaxed_in": "r²SCAN", "starting_structure": "a calculated one from the Materials Project"}, "values": {"log_moment_slope_with_log_volume": null, "hydrostatic_bulk_modulus_GPa": 81.2}, "ground_state": {"method": "r²SCAN", "program": "dft", "energy_above_hull_meV_per_atom": 21, "magnetic_order": "antiferromagnetic"}, "notes_on_the_results": {"notes": ["With 2% less and more volume (steps of 0.02 in ln V), and the shape and atoms relaxed, in the same magnetic order, the pressure changes by +1.70 and −1.55 GPa, which is a bulk modulus of 81.2 GPa. Each 1% of volume changes a by 0.40%, b by 0.33% and c by 0.27%.", "The integral of the spin density's size, which is 0.09 μB per atom, changes by −1.50% when squeezed and by +0.83% when stretched. Those make no single slope, as where the spin state changes. The squeezed side alone gives a d ln m/d ln V of 0.75 and the stretched side 0.42, and neither counts as a result.", "The remaining notes are on the crystal's structure and ground state.", "DFT often gives a metal weak moments that the real one lacks, so this one's may not be real."]}, "run_times": {"this_property": ["r²SCAN relaxation in a fixed cell, 6 runs (28 atoms, 180 k-points, spin-polarised): from 71 s (3 steps) to 2.5 min (4 steps) on 16 vCPUs (AMD EPYC), summing to 11 min."]}}